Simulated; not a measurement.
{"series": "Loss of F from AlF2Z as a radical, in the gas", "what_changes": "the ligand Z, which stays", "about": "These values are gathered from the members' own records, and the series may have further members that aren't given here. A pair of members is compared in the methods that have both. The methods disagree on it if two put it in opposite orders, each by more than any stated margin, and it's otherwise too close to tell if one is within that margin. Signs are counted likewise. A percentage is null where the mean size is within the margin. Agreement between methods doesn't show that they're right.", "quantities": [{"quantity": "the reaction's enthalpy at 298 K, in kJ/mol", "methods_and_checks": ["Single points, in Gaussian bases, on PBE0-D3(BJ) structures, with shared vibrational and spin–orbit terms. CCSD(T) is in a triple-zeta basis, with MP2's correction to quadruple zeta. A member may never have been made. The check that follows covers only the members that are marked as within it. On 36 measured main-group bond enthalpies (nearly all to H, halogens or alkyls, and none of them to Ga or In), ωB97M-V is off by a mean of 10 kJ/mol (3.1%), and passes the marks that were set beforehand."], "members": [{"member": "AlHF2 (Z = H)", "ωB97M-V": 659.8, "PBE0-D3(BJ)": 631.4, "r²SCAN-D4": 643.7, "ωB97M(2)": 653.7, "CCSD(T)": 661.7}, {"member": "AlMeF2 (Z = Me)", "ωB97M-V": 662.8, "PBE0-D3(BJ)": 634.1, "r²SCAN-D4": 646.7, "ωB97M(2)": 656.1, "CCSD(T)": 663.9}, {"member": "AlF3 (Z = F)", "ωB97M-V": 644.4, "PBE0-D3(BJ)": 616.8, "r²SCAN-D4": 629.1, "ωB97M(2)": 632.5, "CCSD(T)": 647.5}, {"member": "AlF2Cl (Z = Cl)", "ωB97M-V": 643.4, "PBE0-D3(BJ)": 615.3, "r²SCAN-D4": 628.2, "ωB97M(2)": 634.4, "CCSD(T)": 646.5}], "agreement": {"margin": 4.0, "all methods": {"on_each_member's_sign": {"agree": 4, "disagree": 0}, "on_each_pair's_order": {"agree": 4, "disagree": 0, "too_close_to_tell": 2}}, "PBE0-D3(BJ) against ωB97M-V": {"on_each_member's_sign": {"agree": 4, "disagree": 0}, "on_each_pair's_order": {"agree": 4, "disagree": 0, "too_close_to_tell": 2}, "mean_difference": -28.2, "mean_absolute_difference_as_percent_of_the_mean_size": 4.3, "mean_absolute_difference_in_changes_between_members_as_percent_of_their_mean_size": 4.9}, "r²SCAN-D4 against ωB97M-V": {"on_each_member's_sign": {"agree": 4, "disagree": 0}, "on_each_pair's_order": {"agree": 4, "disagree": 0, "too_close_to_tell": 2}, "mean_difference": -15.7, "mean_absolute_difference_as_percent_of_the_mean_size": 2.4, "mean_absolute_difference_in_changes_between_members_as_percent_of_their_mean_size": 4.8}, "ωB97M(2) against ωB97M-V": {"on_each_member's_sign": {"agree": 4, "disagree": 0}, "on_each_pair's_order": {"agree": 4, "disagree": 0, "too_close_to_tell": 2}, "mean_difference": -8.42, "mean_absolute_difference_as_percent_of_the_mean_size": 1.3, "mean_absolute_difference_in_changes_between_members_as_percent_of_their_mean_size": 26.8}, "CCSD(T) against ωB97M-V": {"on_each_member's_sign": {"agree": 4, "disagree": 0}, "on_each_pair's_order": {"agree": 4, "disagree": 0, "too_close_to_tell": 2}, "mean_difference": 2.3, "mean_absolute_difference_as_percent_of_the_mean_size": 0.4, "mean_absolute_difference_in_changes_between_members_as_percent_of_their_mean_size": 9.8}}}, {"quantity": "the length of the bond that breaks, in Å", "methods_and_checks": ["Relaxed in PBE0-D3(BJ), in the DFT code. On 33 measured gas-phase bond lengths, PBE0-D3(BJ) is off by a mean of 0.009 Å (0.5%), and passes the marks that were set beforehand."], "members": [{"member": "AlHF2 (Z = H)", "PBE0-D3(BJ)": 1.639}, {"member": "AlMeF2 (Z = Me)", "PBE0-D3(BJ)": 1.644}, {"member": "AlF3 (Z = F)", "PBE0-D3(BJ)": 1.629}, {"member": "AlF2Cl (Z = Cl)", "PBE0-D3(BJ)": 1.631}]}]}